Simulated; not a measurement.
{"formula": "NaPbPdF6", "space_group": "P4_2nm", "property": "Bader charges", "method": {"name": "r²SCAN, with Bader's analysis of the density", "program": "our DFT code", "known_error": "In our tests on over 100 crystals, our DFT code's and VASP's mean charges of an element differed by 0.01 e in the median, and by about 0.3 e at most, in perchlorates, where our DFT code's match a calculation with all the electrons."}, "notes": ["Sites are numbered by element in the order of the structure's list, and are given only where an element's atoms differ by 0.05 e or more.", "A Bader charge is not an oxidation state: in a salt it's usually smaller, and in an alloy it also counts how the atoms share the space.", "Our own script averages the atoms' charges, and gives any maximum of the density on a bond between two like atoms of a non-metal or metalloid to those atoms.", "The values leave out spin–orbit coupling.", "The remaining notes are on the crystal's structure and ground state.", "r²SCAN can choose the wrong magnetic order, or give one to a crystal that really has none."], "caution": "The crystal's structure or ground state is in some doubt; see the notes after the results.", "values": {"mean_charges_e": {"Na": 0.91, "Pb": 1.65, "Pd": 1.61, "F": -0.7}, "charges_of_unlike_sites_e": {"F1": -0.72, "F2": -0.71, "F3": -0.65}, "mean_basin_volumes_Å3": {"Na": 8.7, "Pb": 22.1, "Pd": 12.7, "F": 16.5}}, "structure": {"cell": {"a": 5.183, "c": 10.631}, "sites": [["Na", "2a", 0, 0, 0], ["Pb", "2a", 0, 0, 0.3367], ["Pd", "2a", 0, 0, 0.6666], ["F", "4c", 0.1771, 0.1771, 0.8204], ["F", "4c", 0.1897, 0.1897, 0.5188], ["F", "4c", 0.2357, 0.2357, 0.1633]], "relaxed_in": "r²SCAN", "starting_structure": "a calculated one from the Alexandria database"}, "ground_state": {"method": "r²SCAN", "program": "our DFT code", "energy_above_hull_meV_per_atom": 61, "magnetic_order": "ferromagnetic", "kind_of_order_is_decided_in_this_method": false}, "notes_on_the_results": {"notes": ["The remaining notes are on the crystal's structure and ground state.", "The magnetic order is undecided, since the lowest states are too close to rank with confidence.", "Without a U, the gap in r²SCAN of a compound with moments on an open d shell can be several times too narrow."]}, "run_times": {"this_property": ["Our DFT code, r²SCAN single point with Bader charges (18 atoms, 128 k-points, spin-polarised): 2.1 min on 4 vCPUs (Intel Xeon)."]}}